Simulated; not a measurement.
{"formula": "KLiAg2I4", "space_group": "I222", "property": "electric field gradients and quadrupole couplings", "method": {"name": "r²SCAN+rVV10", "program": "dft", "known_error": "In our tests on 74 crystals, 83 quadrupole couplings of various elements lay typically 10% from the measured ones, and within 25% four times in five, though small ones can be far off."}, "notes": ["The gradients are for atoms at rest. Vzz is the tensor's principal value of largest size. A coupling is the size of eQVzz/h, for the isotope's tabulated quadrupole moment Q (Stone, IAEA, INDC(NDS)-0833, 2021).", "Spin–orbit coupling is left out, which can move the gradients at and beside I. In our tests it moved some heavy elements' by next to nothing, and Bi's in Bi₂Se₃ by over half.", "The remaining notes are on the crystal's structure and ground state.", "r²SCAN+rVV10 puts Cu's and Ag's filled d levels too high, so such a compound's gap is typically 1 to 2 eV too narrow, and can close."], "caution": "Some of these results are doubtful; see the notes after them.", "structure": {"cell": {"a": 7.641, "b": 8.124, "c": 8.707}, "sites": [["K", "2a", 0, 0, 0], ["Li", "2c", 0, 0, 0.5], ["Ag", "4j", 0, 0.5, 0.1667], ["I", "8k", 0.2164, 0.2016, 0.3348]], "relaxed_in": "r²SCAN+rVV10", "starting_structure": "a calculated one from the Alexandria database"}, "values": {"sites": {"K": {"Vzz_1e21_V_per_m2": -0.136, "asymmetry": 0.87, "isotope": "39K", "quadrupole_coupling_size_MHz": 0.198, "highest_NQR_line_MHz": 0.111}, "Li": {"Vzz_1e21_V_per_m2": 0.033, "asymmetry": 0.2, "isotope": "7Li", "quadrupole_coupling_size_MHz": 0.032, "highest_NQR_line_MHz": 0.016}, "Ag": {"Vzz_1e21_V_per_m2": -13.0, "asymmetry": 0.33}, "I": {"Vzz_1e21_V_per_m2": 29.2, "asymmetry": 0.25, "Vzz_axis": "towards a neighbouring Ag", "isotope": "127I", "quadrupole_coupling_size_MHz": 486, "highest_NQR_line_MHz": 144}}}, "ground_state": {"method": "r²SCAN+rVV10", "program": "dft", "energy_above_hull_meV_per_atom": 34, "magnetic_order": "none"}, "notes_on_the_results": {"notes": ["By Löwdin's projections, I's p orbital along the axis of Vzz holds 1.74 electrons, and the two across it 1.92 each on average. These counts move charge from anions to cations, so they compare only between sites with like neighbours, and to about 0.03 electron. In our tests an imbalance of under 0.2 electron followed the gradient poorly.", "Where the asymmetry is near 1, Vzz's sign and axis say little."]}, "run_times": {"this_property": ["r²SCAN+rVV10 single point with electric field gradients (8 atoms, 192 k-points): 43 s on 4 vCPUs (Intel Xeon).", "r²SCAN+rVV10 single point (8 atoms, 192 k-points): 52 s on 4 vCPUs (Intel Xeon).", "Together these used 6.3 vCPU-minutes."]}}